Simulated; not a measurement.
{"formula": "PbZrO3", "space_group": "Cm", "property": "Pockels effect", "method": {"name": "r²SCAN perturbation theory for χ⁽²⁾, the Raman tensors, the Born charges and the vibrations at Γ, in a clamped cell at 0 K and at low optical frequency", "program": "The DFT code, with our own scripts for combining those by Veithen, Gonze and Ghosez's formula", "known_error": "The error of these figures isn't known, since our tests against measurement counted no such run."}, "notes": ["Where a cation has a lone pair, as Pb, Bi and Sn can, r²SCAN can greatly overstate the polar distortion, as it did in PbTiO₃ and Sn₂P₂S₆.", "The values leave out spin–orbit coupling.", "The remaining notes are on the crystal's structure and ground state.", "The gap in r²SCAN is typically 20 to 30% too narrow, by our tests.", "With spin–orbit coupling a gap in r²SCAN is usually too narrow, so it needn't be nearer the real one than the gap without."], "caution": "Some of these results are doubtful; see the notes after them.", "structure": {"cell": {"a": 8.392, "b": 8.266, "c": 4.203, "beta": 90.61}, "sites": [["Pb", "2a", 0, 0, 0], ["Pb", "2a", 0.4842, 0, 0.9489], ["Zr", "4b", 0.2134, 0.2504, 0.521], ["O", "2a", 0.1611, 0, 0.5524], ["O", "2a", 0.713, 0, 0.5792], ["O", "4b", 0.1873, 0.233, 0.0392], ["O", "4b", 0.4516, 0.2192, 0.5635]], "relaxed_in": "r²SCAN", "starting_structure": "a calculated one from the Alexandria database"}, "values": {"largest_r_pm_per_V": null, "largest_n3r_pm_per_V": null, "largest_n3r_over_the_permittivity_along_the_field_pm_per_V": null}, "ground_state": {"method": "r²SCAN", "program": "dft", "energy_above_hull_meV_per_atom": 38, "magnetic_order": "none"}, "notes_on_the_results": {"notes": ["This run failed a check, so its figures are only in these notes, as calculated, and aren't given as values. A polar vibration, at 6 cm⁻¹, is too near zero to tell whether the crystal would distort, since for such a vibration a real frequency under 24 cm⁻¹ can't be told from an imaginary one. That vibration's kinetic energy is 59% Pb, 30% O and 11% Zr. The polar vibrations' springs are so weak, above all that of the one at 6 cm⁻¹, that an error of 0.06 eV/Å² in the force constants could change the result by more than a quarter.", "The electrons' response keeps r²SCAN's own gap, which is about 3.6 eV on its k-mesh, though a mesh can miss the band edges. The cell is clamped, as above its acoustic resonances, so the part that a piezoelectric strain adds is left out.", "r in pm/V, with its electrons' and its ions' parts in brackets, and x, y and z along a, b and c: r₄₂ = −732 (−0.33, −732), r₆₂ = +312 (+0.32, +312), r₃₃ = −7.21 (−0.17, −7.04), r₁₁ = +5.17 (+0.16, +5.01), r₂₃ = −3.93 (−0.32, −3.61), r₂₁ = +3.87 (+0.30, +3.57), and the other independent entries are smaller.", "The largest coefficient for any polarisation of the light and direction of the field is 796 pm/V, for light polarised at θ = 49° from z and φ = 111° from x, and a field along b. The clamped permittivity along that field is 6412.", "Of that coefficient, taken as positive, the electrons give +0.43 pm/V and the ions +795. The ions' largest part comes from the vibration at 6 cm⁻¹ (+789 pm/V, with its kinetic energy 59% on Pb, 30% on O and 11% on Zr). With the force constants stiffer by an assumed error of 0.06 eV/Å², the largest r would be about 73.7 pm/V. With them as much softer, it could change far more.", "The electrons' refractive index n at low frequency is 2.313 for light polarised at θ = 54° from z and φ = 180° from x; 2.358 at θ = 36° from z and φ = 0° from x; 2.372 along b (x lies along a, and z is normal to a and b). A field E changes the refractive index n by −n³rE/2.", "The product n³r reaches 10312 pm/V, for about the same light and field as r.", "The ratio of n³r to the clamped permittivity along the field reaches 13.3 pm/V, for light polarised at θ = 50° from z and φ = 112° from x, and a field at θ = 50° from z and φ = 175° from x. There n is 2.348, the clamped permittivity is 53.7, and r is 55.6 pm/V, of which the electrons give +0.54 pm/V and the ions +55.0. The ions' largest part comes from the vibration at 6 cm⁻¹ (+47.5 pm/V, with its kinetic energy 59% on Pb, 30% on O and 11% on Zr). With the force constants stiffer by an assumed error of 0.06 eV/Å², the r in the largest n³r over the permittivity would be about 11.9 pm/V. With them as much softer, it could change far more."]}, "run_times": {"this_property": ["r²SCAN DFPT Raman tensors and χ⁽²⁾ with their ground state (10 atoms, 36 k-points, 175-point k-mesh for the density and further k-points of its own for the field's response): 81 s on 16 vCPUs (AMD EPYC).", "r²SCAN DFPT Γ-point phonons, permittivity and Born charges with their ground state (10 atoms, 64 k-points, further k-points of its own for the field's response): 23 s on 16 vCPUs (AMD EPYC).", "r²SCAN DFPT Γ-point phonons with their ground state (10 atoms, 216 k-points): 40 s on 16 vCPUs (AMD EPYC).", "Together these used 38 vCPU-minutes."]}}